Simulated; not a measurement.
{"formula": "CaAu2Sb", "space_group": "Fm-3m", "property": "orbital make-up of the electronic states", "method": {"name": "r²SCAN, with Löwdin's projections of the states", "program": "our DFT code", "known_error": "In our tests on 61 crystals, our DFT code and VASP agreed within 0.05 eV on a centre and 1 point on a share nine times in ten, but another choice of orbitals often changes a share by 10 to 60% of itself, and typically moves a centre by 0.1 eV, or by 0.3 for an early metal's d and 0.7 for a metal's p."}, "notes": ["Our DFT code projects the states on free atoms' orbitals, made orthogonal by Löwdin's method, and our own script averages over energy, so counts and shares are approximate.", "A shell's centre is the mean energy of the middle 80% of its filled states, over all its element's atoms, and its marks are the means around their 10% and 90% points. Its count includes its share of the bonds, so a formally empty shell has one too.", "Energies are from the Fermi level, and states are counted down to −12 eV, or −17 for Sb 5s and Sb 5p. A shell may have gaps between its marks, so its centre is a mean and needn't be a level. Weight in a distant band can pull a mark far out, and the centre too.", "Densities of states are of both spins, and are converged to about 5%, except beside narrow peaks and in dips. Those at the Fermi level are averaged over about 0.1 eV, so beside a steep edge they take in its tail.", "The rest of the states lies in shells that aren't named, such as most elements' outer s, or in no orbital, as between the atoms. Most metals' empty p shells aren't projected on, so their neighbours' counts and shares take in part of that weight.", "The empty d shell of Ca is projected on for the shares, and not for the counts.", "The d shell of Ca is wide enough to take in part of the neighbours' states, so its weight at the Fermi level can be too high.", "These states are calculated without spin–orbit coupling, which would split Au 5d and Sb 5p."], "values": {"filled_shells": {"Au 5d": {"electrons_per_atom": 9.8, "centre_eV": -4.59, "lower_mark_eV": -5.6, "upper_mark_eV": -3.4}, "Sb 5s": {"electrons_per_atom": 1.9, "centre_eV": -9.56, "lower_mark_eV": -10.8, "upper_mark_eV": -3.0}, "Sb 5p": {"electrons_per_atom": 3.9, "centre_eV": -3.59, "lower_mark_eV": -6.3, "upper_mark_eV": -0.7}}, "states_at_the_fermi_level_per_eV_per_atom": 0.48, "mean_states_per_eV_per_atom_in_ranges_from_the_fermi_level": {"−1.5 to 0 eV": 0.34, "−0.3 to 0 eV": 0.38, "0 to 0.3 eV": 0.51, "0 to 1.5 eV": 0.34}, "shares_at_the_fermi_level_percent": {"Sb 5p": 36, "Ca 3d": 16, "Au 5d": 10, "Sb 5s": 4, "the rest": 35}, "states_at_the_fermi_level_per_eV_per_atom_of_its_element": {"Ca 3d": 0.31, "Au 5d": 0.094, "Sb 5s": 0.073, "Sb 5p": 0.69}}, "structure": {"cell": {"a": 7.054}, "sites": [["Ca", "4a", 0, 0, 0], ["Au", "8c", 0.25, 0.25, 0.25], ["Sb", "4b", 0.5, 0.5, 0.5]], "relaxed_in": "r²SCAN", "starting_structure": "a calculated one from the Alexandria database"}, "ground_state": {"method": "r²SCAN", "program": "our DFT code", "energy_above_hull_meV_per_atom": 160, "magnetic_order": "none"}, "notes_on_the_results": {"notes": ["Within 1.5 eV of the Fermi level the density of states, per eV and atom and averaged over about 0.1 eV, is highest (0.57) at the upper end of that range. Within 1.5 eV of the Fermi level it is lowest (0.17) at +0.90 eV."]}, "run_times": {"this_property": ["Our DFT code, r²SCAN single point with density of states, 2 runs (4 atoms, 9×9×9 k-mesh, 16×16×16 k-mesh for the density of states): 9 to 14 s each on 4 vCPUs.", "Of these, the runs added for the analysis of the shells (methods run: r²SCAN) used 56 vCPU-seconds.", "Of these, the runs added for the analysis of the Fermi level (methods run: r²SCAN) used 36 vCPU-seconds.", "A calculation may also rest on runs that weren't added for it."]}}